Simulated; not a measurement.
{"material": "amorphous SiO₂/largely crystalline HfO₂ with an oxide layer of 75% Rb and 25% Nb", "family": "dipole layers between amorphous silica and largely crystalline hafnia", "design": {"dopant": "Nb", "codopant": "Rb", "share": 75}, "added_cations_1e14_per_cm2": {"Nb": 1.81, "Rb": 5.44}, "method": "Learned potentials made this structure. NEP89 quenched the two films, and PET-MAD relaxed them, and then, with every mass set to 25 u, melted the middle of the stack at 5000 K, held it at 3200 K for 4.5 ps, cooled it to 1400 K in 9 ps and then to 100 K, and relaxed it. r²SCAN at 500 eV (PAW, Γ point, dipole correction) then relaxed it for up to 12 steps, towards 0.12 eV/Å. Atoms tagged 0 stayed where the potentials put them, and those tagged 2 moved as one body. The undoped stacks' and crystalline oxides' values were calculated beforehand in the DFT code, with the same PAW files. A threshold shift is the vacuum step of a blank, which is the same stack with a layer of HfO₂, less this stack's.", "check_against_measurements": "This method missed its check: for six elements, differences between mean shifts were 0.32 V off, where 0.25 was allowed and predicting no change gives 0.44. That supports a large change's direction, and not its size. The other quantities are unchecked. No measured shift was compared for Nb. No measured shift was compared for Rb.", "limits": "There is no silicon channel, gate metal or fixed charge, and the layer was put at the interface by hand. The potentials have no explicit long-range electrostatics. PET-MAD's energies favour large dipoles more than r²SCAN's do, so it probably exaggerates differences between layers. The slab's free faces can set its gap. The melt's height is fixed by an assumed volume for each oxide, which the added thickness mostly repeats.", "note": "This is one small glass. Its step scatters from glass to glass by 0.6 to 1.2 V, depending on the layer, so only the mean of many is a prediction. A state's shares are as the DFT code divides it among the atoms, and another division would give other shares.", "zero_of_the_shifts": "The blank only adds HfO₂ to HfO₂, which should shift nothing, yet its vacuum step lies 0.26 ± 0.05 V from that of the stack with no layer, for an unknown cause. So the zero of these shifts is unsure by about that much, and those from the blank were mostly more negative than the measured ones.", "threshold_shift_of_all_cells_V": {"mean": -1.664, "standard_error": 0.115, "cells": 126, "mean_from_the_stack_with_no_layer": -1.396}, "r2SCAN": {"vacuum_step_hafnia_less_silica_eV": 0.966, "slab_gap_eV": 3.139, "highest_filled_state_shares": {"Si": 0.0, "O": 0.95, "Hf": 0.04, "Rb": 0.0, "Nb": 0.0}, "lowest_empty_state_shares": {"Si": 0.22, "O": 0.68, "Hf": 0.0, "Rb": 0.1, "Nb": 0.0}, "threshold_shift_V": -2.362, "largest_force_left_eV_per_angstrom": 0.054, "dopants": {"Nb": {"effective_coordination_number": 4.37, "oxygen_bond_angstrom": 1.936, "share_of_its_oxygens_on_Si": 0.1, "share_of_its_oxygens_on_Hf": 0.7}, "Rb": {"effective_coordination_number": 4.87, "oxygen_bond_angstrom": 2.871, "share_of_its_oxygens_on_Si": 0.5, "share_of_its_oxygens_on_Hf": 0.46}}, "Si_O_Si_bridges": 47, "oxygens_on_one_Si": 3, "O_O_bonds": 0}, "structure_from_the_learned_potentials": {"cell_angstrom": [10.5, 10.5, 29.0], "elements": "Si O O Si O O O O O O O O O O Si O O O O Si O Si O Si O O O Si O O Si O Si Si O O O O O Si O O Si Si Si Si Si O O O O O O Si Si O O O Si Si Si Si O O O O O O Si Si O O O O Hf O O Hf Hf O O Hf O O O O O Hf Hf O O Hf Hf O O Hf O O O O O Hf O O O Hf Hf Hf O O Hf O O O Hf O O O O O O O O Hf O Hf Hf Hf Hf O O O O O O O O Hf Hf Hf Hf O O O Rb Nb O Rb O Nb Rb O O O O Rb Rb O O Rb", "tags": "1001111100110100100000001010110110011001000101000001100100111100111110012212212222211111122211212111212122211212122211221122112121112212122211111111111111111111", "positions_angstrom": [[5.634, 4.399, 9.376], [6.033, 1.217, 6.091], [3.886, 8.082, 8.407], [2.938, 3.404, 10.731], [1.384, 0.911, 11.875], [0.401, 6.43, 11.644], [10.355, 0.401, 9.611], [6.524, 3.073, 9.184], [4.447, 2.524, 7.817], [1.002, 2.716, 5.054], [3.334, 2.74, 12.159], [7.628, 2.26, 11.276], [8.086, 0.843, 7.776], [1.574, 7.795, 9.599], [3.244, 1.565, 8.347], [6.092, 9.52, 7.623], [1.512, 4.122, 11.012], [9.304, 9.105, 7.825], [6.905, 5.936, 5.819], [1.547, 9.244, 5.658], [5.449, 5.414, 8.07], [9.769, 4.477, 8.286], [0.288, 3.91, 7.186], [2.596, 6.413, 5.781], [6.583, 0.013, 12.188], [10.462, 9.365, 5.378], [7.971, 10.222, 10.03], [6.982, 0.121, 6.793], [4.027, 6.112, 13.569], [4.183, 4.308, 10.176], [2.14, 1.703, 5.669], [9.224, 4.307, 11.34], [3.704, 7.614, 13.289], [4.805, 9.402, 8.594], [7.857, 9.764, 5.725], [8.986, 3.318, 9.062], [2.601, 7.868, 12.065], [8.753, 5.523, 7.596], [1.642, 5.239, 5.183], [2.822, 1.243, 12.639], [5.622, 3.816, 5.918], [9.032, 7.354, 5.762], [8.516, 5.862, 6.032], [7.828, 0.66, 11.376], [4.952, 2.414, 6.267], [0.147, 0.101, 11.23], [9.152, 8.893, 6.19], [4.192, 6.049, 5.761], [2.104, 0.169, 5.117], [2.278, 7.878, 5.076], [9.487, 4.816, 5.171], [2.756, 2.111, 9.762], [0.29, 9.013, 11.449], [5.515, 5.344, 6.434], [2.284, 7.912, 8.158], [5.266, 9.446, 10.158], [2.138, 6.531, 7.336], [2.01, 1.713, 7.305], [9.013, 10.446, 8.771], [1.277, 7.743, 11.198], [0.128, 5.0, 10.902], [7.859, 3.559, 10.26], [3.814, 0.082, 8.185], [1.738, 9.137, 7.261], [0.035, 5.418, 9.34], [9.302, 0.518, 12.089], [6.823, 4.948, 10.48], [3.933, 0.227, 12.061], [5.175, 9.752, 11.767], [0.465, 4.179, 5.596], [3.65, 2.209, 5.319], [5.04, 8.425, 12.653], [7.288, 10.104, 23.88], [2.04, 3.093, 23.897], [7.449, 8.345, 19.795], [2.04, 10.098, 23.885], [4.483, 6.59, 23.946], [2.247, 8.336, 19.834], [5.912, 3.094, 22.406], [9.727, 3.097, 23.943], [7.287, 3.101, 23.873], [0.667, 10.099, 22.413], [9.729, 6.601, 23.937], [8.868, 5.167, 18.029], [5.88, 1.343, 18.345], [8.722, 10.014, 20.212], [3.438, 3.144, 20.031], [4.748, 3.153, 18.466], [7.59, 4.745, 19.665], [2.039, 6.601, 23.896], [4.483, 3.088, 23.941], [0.669, 3.1, 22.422], [2.235, 4.816, 19.812], [8.703, 2.991, 19.349], [10.052, 4.848, 22.128], [4.781, 10.098, 18.414], [2.076, 8.346, 21.934], [0.835, 8.381, 18.384], [6.179, 10.062, 20.207], [1.39, 10.25, 16.399], [7.324, 8.348, 21.928], [10.069, 6.63, 18.75], [10.05, 8.35, 22.122], [0.905, 6.579, 20.301], [2.079, 4.851, 21.94], [8.582, 8.349, 23.51], [3.332, 1.341, 23.519], [7.486, 1.267, 19.667], [3.429, 6.641, 20.126], [7.326, 4.856, 21.924], [2.011, 1.454, 19.853], [4.483, 10.091, 23.944], [8.829, 8.249, 18.205], [9.729, 10.099, 23.936], [8.579, 1.348, 23.507], [7.323, 1.349, 21.922], [3.167, 8.416, 14.612], [6.143, 6.614, 20.26], [10.051, 1.352, 22.123], [4.796, 1.342, 22.122], [0.929, 10.106, 20.289], [8.651, 6.564, 20.151], [4.801, 4.845, 22.131], [3.332, 8.34, 23.519], [6.084, 4.888, 18.281], [4.83, 6.548, 18.706], [8.579, 4.848, 23.511], [9.971, 10.05, 18.662], [5.913, 10.094, 22.411], [3.587, 4.946, 18.224], [3.281, 1.425, 18.298], [8.41, 0.599, 17.971], [2.076, 1.353, 21.934], [4.799, 8.342, 22.128], [0.951, 3.181, 20.313], [7.289, 6.6, 23.89], [1.31, 2.763, 16.638], [0.67, 6.599, 22.419], [5.918, 6.595, 22.416], [3.335, 4.842, 23.524], [2.875, 1.458, 16.282], [5.941, 8.314, 18.289], [0.966, 7.388, 15.945], [0.822, 4.918, 18.269], [2.557, 5.054, 15.692], [10.213, 3.232, 17.823], [3.42, 9.959, 19.851], [6.909, 1.292, 15.854], [9.181, 3.09, 16.397], [2.227, 8.612, 16.311], [7.883, 7.362, 9.816], [6.244, 3.104, 20.196], [4.105, 10.261, 16.527], [0.367, 1.421, 18.569], [4.369, 2.818, 16.422], [8.539, 6.927, 15.741], [5.606, 4.146, 13.114], [3.358, 7.992, 17.876], [2.629, 1.333, 14.2], [10.437, 2.485, 14.108]]}, "structure_after_r2SCAN": {"cell_angstrom": [10.5, 10.5, 29.0], "elements": "Si O O Si O O O O O O O O O O Si O O O O Si O Si O Si O O O Si O O Si O Si Si O O O O O Si O O Si Si Si Si Si O O O O O O Si Si O O O Si Si Si Si O O O O O O Si Si O O O O Hf O O Hf Hf O O Hf O O O O O Hf Hf O O Hf Hf O O Hf O O O O O Hf O O O Hf Hf Hf O O Hf O O O Hf O O O O O O O O Hf O Hf Hf Hf Hf O O O O O O O O Hf Hf Hf Hf O O O Rb Nb O Rb O Nb Rb O O O O Rb Rb O O Rb", "tags": "1001111100110100100000001010110110011001000101000001100100111100111110012212212222211111122211212111212122211212122211221122112121112212122211111111111111111111", "positions_angstrom": [[5.656, 4.435, 9.401], [6.033, 1.217, 6.091], [3.886, 8.082, 8.407], [2.972, 3.434, 10.726], [1.331, 0.988, 11.809], [0.388, 6.45, 11.605], [10.33, 0.349, 9.612], [6.509, 3.076, 9.23], [4.447, 2.524, 7.817], [1.002, 2.716, 5.054], [3.378, 2.718, 12.12], [7.702, 2.262, 11.261], [8.086, 0.843, 7.776], [1.555, 7.809, 9.581], [3.244, 1.565, 8.347], [6.092, 9.52, 7.623], [1.557, 4.16, 11.029], [9.304, 9.105, 7.825], [6.905, 5.936, 5.819], [1.547, 9.244, 5.658], [5.449, 5.414, 8.07], [9.769, 4.477, 8.286], [0.288, 3.91, 7.186], [2.596, 6.413, 5.781], [6.532, 0.076, 12.155], [10.462, 9.365, 5.378], [7.929, 10.214, 10.01], [6.982, 0.121, 6.793], [4.323, 6.012, 13.441], [4.187, 4.348, 10.15], [2.14, 1.703, 5.669], [9.225, 4.349, 11.288], [3.836, 7.48, 13.212], [4.805, 9.402, 8.594], [7.857, 9.764, 5.725], [8.972, 3.317, 9.039], [2.732, 7.674, 11.962], [8.753, 5.523, 7.596], [1.642, 5.239, 5.183], [2.803, 1.227, 12.53], [5.622, 3.816, 5.918], [9.032, 7.354, 5.762], [8.516, 5.862, 6.032], [7.813, 0.663, 11.352], [4.952, 2.414, 6.267], [0.144, 0.078, 11.223], [9.152, 8.893, 6.19], [4.192, 6.049, 5.761], [2.104, 0.169, 5.117], [2.278, 7.878, 5.076], [9.487, 4.816, 5.171], [2.75, 2.153, 9.738], [0.432, 9.019, 11.513], [5.515, 5.344, 6.434], [2.284, 7.912, 8.158], [5.297, 9.414, 10.135], [2.138, 6.531, 7.336], [2.01, 1.713, 7.305], [8.984, 10.423, 8.772], [1.351, 7.71, 11.193], [0.159, 4.995, 10.893], [7.877, 3.588, 10.267], [3.814, 0.082, 8.185], [1.738, 9.137, 7.261], [0.082, 5.389, 9.323], [9.263, 0.386, 12.069], [6.864, 4.992, 10.447], [3.851, 0.176, 11.882], [5.155, 9.755, 11.725], [0.465, 4.179, 5.596], [3.65, 2.209, 5.319], [5.096, 8.445, 12.635], [7.37, 9.971, 23.612], [2.122, 2.96, 23.63], [7.545, 8.203, 19.538], [2.122, 9.964, 23.618], [4.565, 6.456, 23.679], [2.338, 8.187, 19.603], [5.994, 2.96, 22.138], [9.809, 2.963, 23.676], [7.369, 2.967, 23.606], [0.749, 9.965, 22.146], [9.811, 6.467, 23.67], [8.966, 4.992, 17.802], [6.003, 1.23, 18.09], [8.809, 9.89, 19.942], [3.512, 3.023, 19.777], [4.856, 3.031, 18.26], [7.672, 4.628, 19.429], [2.122, 6.467, 23.628], [4.565, 2.954, 23.674], [0.751, 2.966, 22.155], [2.318, 4.692, 19.551], [8.785, 2.856, 19.136], [10.134, 4.714, 21.86], [4.903, 9.98, 18.2], [2.158, 8.212, 21.666], [0.956, 8.26, 18.102], [6.276, 9.923, 19.921], [1.47, 10.106, 16.225], [7.406, 8.214, 21.661], [10.162, 6.498, 18.44], [10.133, 8.216, 21.854], [0.98, 6.451, 20.009], [2.161, 4.717, 21.673], [8.664, 8.215, 23.243], [3.414, 1.207, 23.251], [7.6, 1.132, 19.397], [3.522, 6.489, 19.906], [7.408, 4.722, 21.657], [2.069, 1.334, 19.608], [4.565, 9.957, 23.676], [8.911, 8.113, 17.934], [9.811, 9.965, 23.669], [8.661, 1.215, 23.24], [7.405, 1.215, 21.654], [3.182, 8.182, 14.515], [6.241, 6.465, 19.992], [10.133, 1.218, 21.856], [4.878, 1.208, 21.855], [1.028, 9.955, 20.019], [8.751, 6.441, 19.862], [4.883, 4.711, 21.864], [3.414, 8.206, 23.252], [6.199, 4.788, 17.979], [4.892, 6.41, 18.474], [8.661, 4.714, 23.243], [10.064, 9.907, 18.41], [5.996, 9.96, 22.144], [3.684, 4.805, 17.968], [3.431, 1.252, 18.124], [8.507, 0.445, 17.671], [2.158, 1.219, 21.666], [4.882, 8.208, 21.861], [1.021, 3.07, 20.024], [7.371, 6.466, 23.622], [1.424, 2.579, 16.517], [0.752, 6.465, 22.152], [6.0, 6.461, 22.149], [3.417, 4.708, 23.256], [3.012, 1.308, 16.136], [6.038, 8.152, 18.009], [0.912, 7.211, 15.761], [0.927, 4.808, 17.982], [2.431, 4.878, 15.423], [10.288, 3.129, 17.631], [3.542, 9.754, 19.604], [6.875, 0.988, 15.602], [9.275, 2.936, 16.199], [2.181, 8.39, 16.189], [8.147, 7.351, 10.473], [6.312, 3.002, 19.918], [4.274, 10.159, 16.294], [0.412, 1.279, 18.371], [4.484, 2.684, 16.172], [7.628, 6.555, 15.917], [5.514, 3.756, 13.649], [3.427, 7.781, 17.622], [2.668, 1.201, 14.086], [10.342, 1.093, 14.669]]}, "run_times": ["melt and quench of 2 cells with the learned potential PET-MAD, 64 runs (160 atoms): 2,134 to 6,205 s each on 4 vCPUs (AMD EPYC, Intel Xeon).", "r²SCAN relaxation, 126 runs (160 atoms): 122 to 906 s each on 16 vCPUs (AMD EPYC, Intel Xeon).", "HSE06 single point, 4 runs (160 atoms): 405 to 897 s each on 16 vCPUs (AMD EPYC, Intel Xeon)."]}